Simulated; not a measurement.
{"formula": "Sc2Zn", "space_group": "Cmcm", "property": "orbital make-up of the electronic states", "method": {"name": "r²SCAN, with Löwdin's projections of the states", "program": "our DFT code", "known_error": "In our tests on 61 crystals, our DFT code and VASP agreed within 0.05 eV on a centre and 1 point on a share nine times in ten, but another choice of orbitals often changes a share by 10 to 60% of itself, and typically moves a centre by 0.1 eV, or by 0.3 for an early metal's d and 0.7 for a metal's p."}, "notes": ["Our DFT code projects the states on free atoms' orbitals, made orthogonal by Löwdin's method, and our own script averages over energy, so counts and shares are approximate.", "A shell's centre is the mean energy of the middle 80% of its filled states, over all its element's atoms, and its marks are the means around their 10% and 90% points. Its count includes its share of the bonds, so a formally empty shell has one too.", "In our tests against measurement (in arXiv:1505.05245 and arXiv:2007.11150), r²SCAN put the d states of Zn and Cd 1.6 to 3.2 eV too high.", "Energies are from the Fermi level, and states are counted down to −17 eV. A shell may have gaps between its marks, so its centre is a mean and needn't be a level. Weight in a distant band can pull a mark far out, and the centre too.", "Densities of states are of both spins, and are converged to about 5%, except beside narrow peaks and in dips. Those at the Fermi level are averaged over about 0.1 eV, so beside a steep edge they take in its tail.", "The rest of the states lies in shells that aren't named, such as most elements' outer s, or in no orbital, as between the atoms. Most metals' empty p shells aren't projected on, so their neighbours' counts and shares take in part of that weight.", "The d shell of Sc is wide enough to take in part of the neighbours' states, so its weight in the filled states and at the Fermi level can be too high."], "caution": "The crystal's structure or ground state is in some doubt; see the notes after the results.", "values": {"filled_shells": {"Sc 3d": {"electrons_per_atom": 2.0, "centre_eV": -1.09, "lower_mark_eV": -3.4, "upper_mark_eV": -0.2}, "Zn 3d": {"electrons_per_atom": 9.9, "centre_eV": -7.17, "lower_mark_eV": -7.3, "upper_mark_eV": -7.0}}, "states_at_the_fermi_level_per_eV_per_atom": 1.03, "mean_states_per_eV_per_atom_in_ranges_from_the_fermi_level": {"−1.5 to 0 eV": 0.9, "−0.3 to 0 eV": 0.97, "0 to 0.3 eV": 0.91, "0 to 1.5 eV": 1.0}, "shares_at_the_fermi_level_percent": {"Sc 3d": 79, "Zn 3d": 1, "the rest": 20}, "states_at_the_fermi_level_per_eV_per_atom_of_its_element": {"Sc 3d": 1.22, "Zn 3d": 0.023}}, "structure": {"cell": {"a": 3.386, "b": 15.118, "c": 4.799}, "sites": [["Sc", "4c", 0, 0.0813, 0.25], ["Sc", "4c", 0, 0.776, 0.25], ["Zn", "4c", 0, 0.4258, 0.25]], "relaxed_in": "r²SCAN", "starting_structure": "a calculated one, made by putting other elements into a structure from the Materials Project or the Crystallography Open Database and relaxing it with the learned potential PET-OMat"}, "ground_state": {"method": "r²SCAN", "program": "our DFT code", "energy_above_hull_meV_per_atom": 44, "magnetic_order": "none"}, "notes_on_the_results": {"notes": ["Within 1.5 eV of the Fermi level the density of states, per eV and atom and averaged over about 0.1 eV, is highest (2.15) at +1.45 eV. Within 1.5 eV of the Fermi level it is lowest (0.58) at the lower end of that range.", "The remaining notes are on the crystal's structure and ground state.", "The crystal lies 44 meV per atom above another structure of this formula, one from OQMD in space group Pnma."]}, "run_times": {"this_property": ["Our DFT code, r²SCAN single point with density of states (6 atoms, 968 k-points, 5,600-point k-mesh for the density of states): 28 s on 16 vCPUs (AMD EPYC)."]}}